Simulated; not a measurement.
{"series": "Core levels after adsorption of the monoaminosilanes on Ru(0001), with a quarter layer of O in hcp hollows (2×2)", "what_changes": "the amino group", "about": "These values are gathered from the members' own records, and the series may have further members that aren't given here. A pair of members is compared in the methods that have both. The methods disagree on it if two put it in opposite orders, each by more than any stated margin, and it's otherwise too close to tell if one is within that margin. Signs are counted likewise. A percentage is null where the mean size is within the margin. Agreement between methods doesn't show that they're right.", "quantities": [{"quantity": "Si 2p3/2 binding energy from the Fermi level, in eV", "methods_and_checks": ["Plane-wave PAW DFT in VASP 6.6.1, as the difference of total energies with and without a core hole, corrected on a surface for the hole's periodic images. Each functional takes the same structure, which r²SCAN+rVV10 in our DFT code relaxed, mostly from a learned potential's proposal. Each element's binding energies are tied to one measured line, so the functionals' agreement on their size shows little, and it's their changes between members that test them. The runs have a frozen core, and on our test molecules r²SCAN's 2p shifts of Al, Si, P and S were on average 6 to 7% larger than all-electron PySCF's, by up to 0.6 eV, and some metals' were off by as large a share or more. A small shift whose initial- and final-state parts nearly cancel can be off by a larger one. A member with unlike atoms of an element gives the sort that its note names. Unless the quantity names an element, that atom can be of another element from one member to the next, as the one that binds comes first. Outside metals each face has its own zero, its vacuum level, so a change of binding energy between faces includes that of their potentials, and spectra wouldn't show it as it stands. Members can differ in their site and coverage, and their own records have the known errors."], "members": [{"member": "SiH3(NMe2)", "note": "2p3/2 of Si in SiH3(NMe2), bonded to 3 H and N; its sort is unchecked against measurements", "r²SCAN": 100.79, "RPBE": 100.81, "PBEsol": 100.68}, {"member": "SiH3(NEt2)", "note": "2p3/2 of Si in SiH3(NEt2), bonded to 3 H and N, and to Ru of the surface; its sort is unchecked against measurements", "r²SCAN": 100.5, "RPBE": 100.52, "PBEsol": 100.44}, {"member": "SiH3(NiPr2)", "note": "2p3/2 of Si in SiH3(NiPr2), bonded to 3 H and N, and to Ru of the surface; its sort is unchecked against measurements", "r²SCAN": 100.53, "RPBE": 100.55, "PBEsol": 100.47}, {"member": "SiH3(NSi2H6)", "note": "2p3/2 of Si in SiH3(NSi2H6), bonded to 3 H and N; the mean of 1 at 101.13 and 2 at 100.94 in r²SCAN; its sort is unchecked against measurements", "r²SCAN": 101.01, "RPBE": 100.99, "PBEsol": 100.9}], "agreement": {"margin": 0.1, "all methods": {"on_each_member's_sign": {"agree": 4, "disagree": 0}, "on_each_pair's_order": {"agree": 5, "disagree": 0, "too_close_to_tell": 1}}, "RPBE against r²SCAN": {"on_each_member's_sign": {"agree": 4, "disagree": 0}, "on_each_pair's_order": {"agree": 5, "disagree": 0, "too_close_to_tell": 1}, "mean_difference": 0.01, "mean_absolute_difference_as_percent_of_the_mean_size": 0.0, "mean_absolute_difference_in_changes_between_members_as_percent_of_their_mean_size": 6.7}, "PBEsol against r²SCAN": {"on_each_member's_sign": {"agree": 4, "disagree": 0}, "on_each_pair's_order": {"agree": 5, "disagree": 0, "too_close_to_tell": 1}, "mean_difference": -0.085, "mean_absolute_difference_as_percent_of_the_mean_size": 0.1, "mean_absolute_difference_in_changes_between_members_as_percent_of_their_mean_size": 11.2}}}, {"quantity": "shift of the named atom's line from the free molecule's, in eV", "methods_and_checks": ["Plane-wave PAW DFT in VASP 6.6.1, as the difference of total energies with and without a core hole, corrected on a surface for the hole's periodic images. Each functional takes the same structure, which r²SCAN+rVV10 in our DFT code relaxed, mostly from a learned potential's proposal. Each element's binding energies are tied to one measured line, so the functionals' agreement on their size shows little, and it's their changes between members that test them. The runs have a frozen core, and on our test molecules r²SCAN's 2p shifts of Al, Si, P and S were on average 6 to 7% larger than all-electron PySCF's, by up to 0.6 eV, and some metals' were off by as large a share or more. A small shift whose initial- and final-state parts nearly cancel can be off by a larger one. A member with unlike atoms of an element gives the sort that its note names. Unless the quantity names an element, that atom can be of another element from one member to the next, as the one that binds comes first. Outside metals each face has its own zero, its vacuum level, so a change of binding energy between faces includes that of their potentials, and spectra wouldn't show it as it stands. Members can differ in their site and coverage, and their own records have the known errors."], "members": [{"member": "SiH3(NMe2)", "note": "2p3/2 of Si in SiH3(NMe2), bonded to 3 H and N; counted from free SiH3(NMe2)'s Si bonded to 3 H and N; its sort is unchecked against measurements", "r²SCAN": -0.7, "RPBE": -0.83, "PBEsol": -0.7}, {"member": "SiH3(NEt2)", "note": "2p3/2 of Si in SiH3(NEt2), bonded to 3 H and N, and to Ru of the surface; counted from free SiH3(NEt2)'s Si bonded to 3 H and N; its sort is unchecked against measurements", "r²SCAN": -0.83, "RPBE": -0.95, "PBEsol": -0.77}, {"member": "SiH3(NiPr2)", "note": "2p3/2 of Si in SiH3(NiPr2), bonded to 3 H and N, and to Ru of the surface; counted from free SiH3(NiPr2)'s Si bonded to 3 H and N; its sort is unchecked against measurements", "r²SCAN": -0.67, "RPBE": -0.77, "PBEsol": -0.61}, {"member": "SiH3(NSi2H6)", "note": "2p3/2 of Si in SiH3(NSi2H6), bonded to 3 H and N; the mean of 1 at -0.81 and 2 at -1.00 in r²SCAN; counted from free SiH3(NSi2H6)'s Si bonded to 3 H and N; its sort is unchecked against measurements", "r²SCAN": -0.94, "RPBE": -1.07, "PBEsol": -0.91}], "agreement": {"margin": 0.1, "all methods": {"on_each_member's_sign": {"agree": 4, "disagree": 0}, "on_each_pair's_order": {"agree": 4, "disagree": 0, "too_close_to_tell": 2}}, "RPBE against r²SCAN": {"on_each_member's_sign": {"agree": 4, "disagree": 0}, "on_each_pair's_order": {"agree": 5, "disagree": 0, "too_close_to_tell": 1}, "mean_difference": -0.12, "mean_absolute_difference_as_percent_of_the_mean_size": 15.3, "mean_absolute_difference_in_changes_between_members_as_percent_of_their_mean_size": 10.6}, "PBEsol against r²SCAN": {"on_each_member's_sign": {"agree": 4, "disagree": 0}, "on_each_pair's_order": {"agree": 4, "disagree": 0, "too_close_to_tell": 2}, "mean_difference": 0.0375, "mean_absolute_difference_as_percent_of_the_mean_size": 4.8, "mean_absolute_difference_in_changes_between_members_as_percent_of_their_mean_size": 22.3}}}, {"quantity": "N 1s binding energy from the Fermi level, in eV", "methods_and_checks": ["Plane-wave PAW DFT in VASP 6.6.1, as the difference of total energies with and without a core hole, corrected on a surface for the hole's periodic images. Each functional takes the same structure, which r²SCAN+rVV10 in our DFT code relaxed, mostly from a learned potential's proposal. Each element's binding energies are tied to one measured line, so the functionals' agreement on their size shows little, and it's their changes between members that test them. The runs have a frozen core, and on our test molecules r²SCAN's 2p shifts of Al, Si, P and S were on average 6 to 7% larger than all-electron PySCF's, by up to 0.6 eV, and some metals' were off by as large a share or more. A small shift whose initial- and final-state parts nearly cancel can be off by a larger one. A member with unlike atoms of an element gives the sort that its note names. Unless the quantity names an element, that atom can be of another element from one member to the next, as the one that binds comes first. Outside metals each face has its own zero, its vacuum level, so a change of binding energy between faces includes that of their potentials, and spectra wouldn't show it as it stands. Members can differ in their site and coverage, and their own records have the known errors."], "members": [{"member": "SiH3(NMe2)", "note": "1s of N in SiH3(NMe2), bonded to 2 C and Si, and to Ru of the surface; its sort is unchecked against measurements", "r²SCAN": 399.07, "RPBE": 399.12, "PBEsol": 399.2}, {"member": "SiH3(NEt2)", "note": "1s of N in SiH3(NEt2), bonded to 2 C and Si; its own record has a doubt; its sort is unchecked against measurements. With a hole in every cell the work function is under 2 eV, so the species probably draws too many electrons.", "r²SCAN": 398.13, "RPBE": 398.21, "PBEsol": 398.26}, {"member": "SiH3(NiPr2)", "note": "1s of N in SiH3(NiPr2), bonded to 2 C and Si; its own record has a doubt; its sort is unchecked against measurements. With a hole in every cell the work function is under 2 eV, so the species probably draws too many electrons.", "r²SCAN": 398.01, "RPBE": 398.09, "PBEsol": 398.14}, {"member": "SiH3(NSi2H6)", "note": "1s of N in SiH3(NSi2H6), bonded to 3 Si; its sort is unchecked against measurements", "r²SCAN": 397.72, "RPBE": 397.73, "PBEsol": 397.82}], "agreement": {"margin": 0.1, "all methods": {"on_each_member's_sign": {"agree": 4, "disagree": 0}, "on_each_pair's_order": {"agree": 6, "disagree": 0}}, "RPBE against r²SCAN": {"on_each_member's_sign": {"agree": 4, "disagree": 0}, "on_each_pair's_order": {"agree": 6, "disagree": 0}, "mean_difference": 0.055, "mean_absolute_difference_as_percent_of_the_mean_size": 0.0, "mean_absolute_difference_in_changes_between_members_as_percent_of_their_mean_size": 5.8}, "PBEsol against r²SCAN": {"on_each_member's_sign": {"agree": 4, "disagree": 0}, "on_each_pair's_order": {"agree": 6, "disagree": 0}, "mean_difference": 0.122, "mean_absolute_difference_as_percent_of_the_mean_size": 0.0, "mean_absolute_difference_in_changes_between_members_as_percent_of_their_mean_size": 2.2}}}, {"quantity": "C 1s binding energy from the Fermi level, in eV", "methods_and_checks": ["Plane-wave PAW DFT in VASP 6.6.1, as the difference of total energies with and without a core hole, corrected on a surface for the hole's periodic images. Each functional takes the same structure, which r²SCAN+rVV10 in our DFT code relaxed, mostly from a learned potential's proposal. Each element's binding energies are tied to one measured line, so the functionals' agreement on their size shows little, and it's their changes between members that test them. The runs have a frozen core, and on our test molecules r²SCAN's 2p shifts of Al, Si, P and S were on average 6 to 7% larger than all-electron PySCF's, by up to 0.6 eV, and some metals' were off by as large a share or more. A small shift whose initial- and final-state parts nearly cancel can be off by a larger one. A member with unlike atoms of an element gives the sort that its note names. Unless the quantity names an element, that atom can be of another element from one member to the next, as the one that binds comes first. Outside metals each face has its own zero, its vacuum level, so a change of binding energy between faces includes that of their potentials, and spectra wouldn't show it as it stands. Members can differ in their site and coverage, and their own records have the known errors."], "members": [{"member": "SiH3(NMe2)", "note": "1s of C in SiH3(NMe2), bonded to 3 H and N; its sort is unchecked against measurements", "r²SCAN": 285.35, "RPBE": 285.36, "PBEsol": 285.26}, {"member": "SiH3(NEt2)", "note": "1s of C in SiH3(NEt2), bonded to 2 H, N and C; its own record has a doubt; its sort is unchecked against measurements. With a hole in every cell the work function is under 2 eV, so the species probably draws too many electrons.", "r²SCAN": 285.63, "RPBE": 285.72, "PBEsol": 285.6}, {"member": "SiH3(NiPr2)", "note": "1s of C in SiH3(NiPr2), bonded to H, N and 2 C; its own record has a doubt; its sort is unchecked against measurements. With a hole in every cell the work function is under 2 eV, so the species probably draws too many electrons.", "r²SCAN": 285.71, "RPBE": 285.77, "PBEsol": 285.72}], "agreement": {"margin": 0.1, "all methods": {"on_each_member's_sign": {"agree": 3, "disagree": 0}, "on_each_pair's_order": {"agree": 2, "disagree": 0, "too_close_to_tell": 1}}, "RPBE against r²SCAN": {"on_each_member's_sign": {"agree": 3, "disagree": 0}, "on_each_pair's_order": {"agree": 2, "disagree": 0, "too_close_to_tell": 1}, "mean_difference": 0.0533, "mean_absolute_difference_as_percent_of_the_mean_size": 0.0, "mean_absolute_difference_in_changes_between_members_as_percent_of_their_mean_size": 22.2}, "PBEsol against r²SCAN": {"on_each_member's_sign": {"agree": 3, "disagree": 0}, "on_each_pair's_order": {"agree": 2, "disagree": 0, "too_close_to_tell": 1}, "mean_difference": -0.0367, "mean_absolute_difference_as_percent_of_the_mean_size": 0.0, "mean_absolute_difference_in_changes_between_members_as_percent_of_their_mean_size": 27.8}}}, {"quantity": "shift from the substrate's own line, of a surface atom that the species has changed, in eV", "methods_and_checks": ["Plane-wave PAW DFT in VASP 6.6.1, as the difference of total energies with and without a core hole, corrected on a surface for the hole's periodic images. Each functional takes the same structure, which r²SCAN+rVV10 in our DFT code relaxed, mostly from a learned potential's proposal. Each element's binding energies are tied to one measured line, so the functionals' agreement on their size shows little, and it's their changes between members that test them. The runs have a frozen core, and on our test molecules r²SCAN's 2p shifts of Al, Si, P and S were on average 6 to 7% larger than all-electron PySCF's, by up to 0.6 eV, and some metals' were off by as large a share or more. A small shift whose initial- and final-state parts nearly cancel can be off by a larger one. A member with unlike atoms of an element gives the sort that its note names. Unless the quantity names an element, that atom can be of another element from one member to the next, as the one that binds comes first. Outside metals each face has its own zero, its vacuum level, so a change of binding energy between faces includes that of their potentials, and spectra wouldn't show it as it stands. Members can differ in their site and coverage, and their own records have the known errors."], "members": [{"member": "SiH3(NMe2)", "note": "3d5/2 of surface Ru bonded to 9 Ru, and to N of the species; its sort is unchecked against measurements", "r²SCAN": -0.38, "RPBE": -0.35, "PBEsol": -0.31}, {"member": "SiH3(NEt2)", "note": "3d5/2 of surface Ru bonded to H and 9 Ru, and to Si of the species; its sort is unchecked against measurements", "r²SCAN": -0.4, "RPBE": -0.37, "PBEsol": -0.37}, {"member": "SiH3(NiPr2)", "note": "3d5/2 of surface Ru bonded to H and 9 Ru, and to Si of the species; its sort is unchecked against measurements", "r²SCAN": -0.4, "RPBE": -0.37, "PBEsol": -0.36}, {"member": "SiH3(NSi2H6)", "note": "3d5/2 of surface Ru bonded to H and 9 Ru; its sort is unchecked against measurements", "r²SCAN": -0.39, "RPBE": -0.37, "PBEsol": -0.34}], "agreement": {"margin": 0.1, "all methods": {"on_each_member's_sign": {"agree": 4, "disagree": 0}, "on_each_pair's_order": {"agree": 0, "disagree": 0, "too_close_to_tell": 6}}, "RPBE against r²SCAN": {"on_each_member's_sign": {"agree": 4, "disagree": 0}, "on_each_pair's_order": {"agree": 0, "disagree": 0, "too_close_to_tell": 6}, "mean_difference": 0.0275, "mean_absolute_difference_as_percent_of_the_mean_size": 7.0, "mean_absolute_difference_in_changes_between_members_as_percent_of_their_mean_size": null}, "PBEsol against r²SCAN": {"on_each_member's_sign": {"agree": 4, "disagree": 0}, "on_each_pair's_order": {"agree": 0, "disagree": 0, "too_close_to_tell": 6}, "mean_difference": 0.0475, "mean_absolute_difference_as_percent_of_the_mean_size": 12.1, "mean_absolute_difference_in_changes_between_members_as_percent_of_their_mean_size": null}}}]}